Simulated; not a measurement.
{"formula": "Li2B10H10", "space_group": "P6_422", "property": "infrared spectrum", "method": {"name": "r²SCAN, from the harmonic vibrations at Γ and the Born charges", "program": "dft", "known_error": "In our tests of r²SCAN on 200 measured infrared and Raman lines of 41 crystals, half of the frequencies were within 1.6% and nine in ten within 7%, soft ones worst, but no intensity was compared with a measurement."}, "notes": ["By symmetry, the optical modes are 15A1 + 32E2, seen in Raman spectra alone; 16A2, seen in infrared spectra alone; 33E1, seen in both Raman and infrared spectra; and 18B1 + 16B2, seen in neither.", "Only a few kinds of bond are examined in naming a mode's motion, so it may also stretch others.", "The lines are at their harmonic, transverse frequencies. Stability away from Γ wasn't calculated. Intensities are areas, averaged over directions and for a mole of the formula as it's written. A relative one has the largest as 100, and is null where symmetry forbids the line. Brackets give the direction of the field that is absorbed. Only the main shares of the kinetic energy are given.", "Harmonic stretches of bonds to H lie several per cent above the real ones.", "The remaining notes are on the crystal's structure and ground state.", "The gap in r²SCAN is typically 20 to 30% too narrow, by our tests."], "caution": "Some of these results are doubtful; see the notes after them.", "values": {"infrared_active_lines": 49, "strongest_line_cm-1": 2582, "its_intensity_km_per_mol": 708, "total_intensity_km_per_mol": 3816, "highest_polar_longitudinal_frequency_cm-1": 2595, "lines": [{"frequency_cm-1": 39, "symmetry": "B1", "relative_intensity": null, "raman_active": false, "kinetic_energy": "B 89%", "motion": "shifts B₁₀H₁₀ groups"}, {"frequency_cm-1": 79, "symmetry": "E1 (⊥ c)", "relative_intensity": 0, "raman_active": true, "kinetic_energy": "B 85%", "motion": "shifts B₁₀H₁₀ groups"}, {"frequency_cm-1": 88, "symmetry": "B2", "relative_intensity": null, "raman_active": false, "kinetic_energy": "B 75%", "motion": "shifts B₁₀H₁₀ groups"}, {"frequency_cm-1": 114, "symmetry": "E1 (⊥ c)", "relative_intensity": 4, "raman_active": true, "kinetic_energy": "B 72%, H 20%", "motion": "turns B₁₀H₁₀ groups"}, {"frequency_cm-1": 125, "symmetry": "E2", "relative_intensity": null, "raman_active": true, "kinetic_energy": "B 88%", "motion": "shifts B₁₀H₁₀ groups"}, {"frequency_cm-1": 135, "symmetry": "B2", "relative_intensity": null, "raman_active": false, "kinetic_energy": "B 78%, H 18%", "motion": "turns B₁₀H₁₀ groups"}, {"frequency_cm-1": 136, "symmetry": "A2 (∥ c)", "relative_intensity": 0, "raman_active": false, "kinetic_energy": "B 82%, H 18%", "motion": "turns B₁₀H₁₀ groups"}, {"frequency_cm-1": 145, "symmetry": "E1 (⊥ c)", "relative_intensity": 0, "raman_active": true, "kinetic_energy": "B 71%, H 17%", "motion": "turns B₁₀H₁₀ groups"}, {"frequency_cm-1": 153, "symmetry": "B1", "relative_intensity": null, "raman_active": false, "kinetic_energy": "B 78%, H 17%", "motion": "turns B₁₀H₁₀ groups"}, {"frequency_cm-1": 155, "symmetry": "E2", "relative_intensity": null, "raman_active": true, "kinetic_energy": "B 82%, H 17%", "motion": "turns B₁₀H₁₀ groups"}, {"frequency_cm-1": 208, "symmetry": "B1", "relative_intensity": null, "raman_active": false, "kinetic_energy": "Li 92%"}, {"frequency_cm-1": 229, "symmetry": "E1 (⊥ c)", "relative_intensity": 7, "raman_active": true, "kinetic_energy": "Li 90%"}, {"frequency_cm-1": 245, "symmetry": "E2", "relative_intensity": null, "raman_active": true, "kinetic_energy": "Li 99%"}, {"frequency_cm-1": 252, "symmetry": "A2 (∥ c)", "relative_intensity": 77, "raman_active": false, "kinetic_energy": "Li 89%"}, {"frequency_cm-1": 252, "symmetry": "A1", "relative_intensity": null, "raman_active": true, "kinetic_energy": "Li 98%"}, {"frequency_cm-1": 255, "symmetry": "E1 (⊥ c)", "relative_intensity": 4, "raman_active": true, "kinetic_energy": "Li 81%, B 16%"}, {"frequency_cm-1": 262, "symmetry": "B2", "relative_intensity": null, "raman_active": false, "kinetic_energy": "Li 88%"}, {"frequency_cm-1": 273, "symmetry": "B1", "relative_intensity": null, "raman_active": false, "kinetic_energy": "Li 97%"}, {"frequency_cm-1": 279, "symmetry": "E1 (⊥ c)", "relative_intensity": 37, "raman_active": true, "kinetic_energy": "Li 96%"}, {"frequency_cm-1": 300, "symmetry": "E1 (⊥ c)", "relative_intensity": 63, "raman_active": true, "kinetic_energy": "Li 89%"}, {"frequency_cm-1": 305, "symmetry": "B2", "relative_intensity": null, "raman_active": false, "kinetic_energy": "Li 91%"}, {"frequency_cm-1": 315, "symmetry": "E2", "relative_intensity": null, "raman_active": true, "kinetic_energy": "Li 95%"}, {"frequency_cm-1": 470, "symmetry": "E2", "relative_intensity": null, "raman_active": true, "kinetic_energy": "B 84%, H 16%", "motion": "stretches B–B antisymmetrically"}, {"frequency_cm-1": 474, "symmetry": "A1", "relative_intensity": null, "raman_active": true, "kinetic_energy": "B 85%", "motion": "stretches B–B antisymmetrically"}, {"frequency_cm-1": 488, "symmetry": "E1 (⊥ c)", "relative_intensity": 0, "raman_active": true, "kinetic_energy": "B 83%, H 16%", "motion": "stretches B–B antisymmetrically"}, {"frequency_cm-1": 489, "symmetry": "B1", "relative_intensity": null, "raman_active": false, "kinetic_energy": "B 82%, H 16%", "motion": "stretches B–B antisymmetrically"}, {"frequency_cm-1": 497, "symmetry": "A2 (∥ c)", "relative_intensity": 0, "raman_active": false, "kinetic_energy": "B 85%", "motion": "stretches B–B antisymmetrically"}, {"frequency_cm-1": 498, "symmetry": "E2", "relative_intensity": null, "raman_active": true, "kinetic_energy": "B 85%", "motion": "stretches B–B antisymmetrically"}, {"frequency_cm-1": 547, "symmetry": "A2 (∥ c)", "relative_intensity": 0, "raman_active": false, "kinetic_energy": "B 81%, H 19%", "motion": "stretches B–B antisymmetrically"}, {"frequency_cm-1": 550, "symmetry": "E2", "relative_intensity": null, "raman_active": true, "kinetic_energy": "B 83%, H 17%", "motion": "stretches B–B antisymmetrically"}, {"frequency_cm-1": 552, "symmetry": "B1", "relative_intensity": null, "raman_active": false, "kinetic_energy": "B 84%, H 16%", "motion": "stretches B–B antisymmetrically"}, {"frequency_cm-1": 552, "symmetry": "E1 (⊥ c)", "relative_intensity": 0, "raman_active": true, "kinetic_energy": "B 83%, H 16%", "motion": "stretches B–B antisymmetrically"}, {"frequency_cm-1": 589, "symmetry": "A2 (∥ c)", "relative_intensity": 0, "raman_active": false, "kinetic_energy": "B 77%, H 23%", "motion": "stretches B–B antisymmetrically"}, {"frequency_cm-1": 595, "symmetry": "E2", "relative_intensity": null, "raman_active": true, "kinetic_energy": "B 77%, H 23%", "motion": "stretches B–B antisymmetrically"}, {"frequency_cm-1": 599, "symmetry": "B1", "relative_intensity": null, "raman_active": false, "kinetic_energy": "B 74%, H 26%", "motion": "stretches B–B antisymmetrically"}, {"frequency_cm-1": 602, "symmetry": "E1 (⊥ c)", "relative_intensity": 0, "raman_active": true, "kinetic_energy": "B 74%, H 26%", "motion": "stretches B–B antisymmetrically"}, {"frequency_cm-1": 631, "symmetry": "E2", "relative_intensity": null, "raman_active": true, "kinetic_energy": "B 85%", "motion": "stretches B–B antisymmetrically"}, {"frequency_cm-1": 634, "symmetry": "A1", "relative_intensity": null, "raman_active": true, "kinetic_energy": "B 89%", "motion": "stretches B–B antisymmetrically"}, {"frequency_cm-1": 638, "symmetry": "E1 (⊥ c)", "relative_intensity": 0, "raman_active": true, "kinetic_energy": "B 86%", "motion": "stretches B–B antisymmetrically"}, {"frequency_cm-1": 638, "symmetry": "B2", "relative_intensity": null, "raman_active": false, "kinetic_energy": "B 86%", "motion": "stretches B–B antisymmetrically"}, {"frequency_cm-1": 641, "symmetry": "E2", "relative_intensity": null, "raman_active": true, "kinetic_energy": "B 89%", "motion": "stretches B–B antisymmetrically"}, {"frequency_cm-1": 644, "symmetry": "A1", "relative_intensity": null, "raman_active": true, "kinetic_energy": "B 86%", "motion": "stretches B–B antisymmetrically"}, {"frequency_cm-1": 674, "symmetry": "E2", "relative_intensity": null, "raman_active": true, "kinetic_energy": "H 53%, B 47%"}, {"frequency_cm-1": 676, "symmetry": "A2 (∥ c)", "relative_intensity": 0, "raman_active": false, "kinetic_energy": "H 52%, B 48%"}, {"frequency_cm-1": 681, "symmetry": "E1 (⊥ c)", "relative_intensity": 0, "raman_active": true, "kinetic_energy": "B 88%", "motion": "stretches B–B antisymmetrically"}, {"frequency_cm-1": 685, "symmetry": "B2", "relative_intensity": null, "raman_active": false, "kinetic_energy": "B 93%", "motion": "stretches B–B antisymmetrically"}, {"frequency_cm-1": 692, "symmetry": "E2", "relative_intensity": null, "raman_active": true, "kinetic_energy": "B 97%", "motion": "stretches B–B antisymmetrically"}, {"frequency_cm-1": 694, "symmetry": "A1", "relative_intensity": null, "raman_active": true, "kinetic_energy": "B 97%", "motion": "stretches B–B antisymmetrically"}, {"frequency_cm-1": 697, "symmetry": "B1", "relative_intensity": null, "raman_active": false, "kinetic_energy": "H 50%, B 49%"}, {"frequency_cm-1": 700, "symmetry": "E1 (⊥ c)", "relative_intensity": 0, "raman_active": true, "kinetic_energy": "H 53%, B 47%"}, {"frequency_cm-1": 726, "symmetry": "E1 (⊥ c)", "relative_intensity": 0, "raman_active": true, "kinetic_energy": "B 56%, H 44%", "motion": "stretches B–B"}, {"frequency_cm-1": 730, "symmetry": "A1", "relative_intensity": null, "raman_active": true, "kinetic_energy": "B 67%, H 33%", "motion": "stretches B–B"}, {"frequency_cm-1": 731, "symmetry": "E2", "relative_intensity": null, "raman_active": true, "kinetic_energy": "B 66%, H 34%", "motion": "stretches B–B"}, {"frequency_cm-1": 734, "symmetry": "B2", "relative_intensity": null, "raman_active": false, "kinetic_energy": "B 57%, H 43%", "motion": "stretches B–B"}, {"frequency_cm-1": 748, "symmetry": "B1", "relative_intensity": null, "raman_active": false, "kinetic_energy": "H 73%, B 26%", "motion": "bends B₁₀H₁₀ groups"}, {"frequency_cm-1": 759, "symmetry": "E1 (⊥ c)", "relative_intensity": 0, "raman_active": true, "kinetic_energy": "B 51%, H 49%"}, {"frequency_cm-1": 761, "symmetry": "B2", "relative_intensity": null, "raman_active": false, "kinetic_energy": "B 86%", "motion": "stretches B–B"}, {"frequency_cm-1": 766, "symmetry": "E1 (⊥ c)", "relative_intensity": 0, "raman_active": true, "kinetic_energy": "B 70%, H 30%", "motion": "stretches B–B"}, {"frequency_cm-1": 772, "symmetry": "A2 (∥ c)", "relative_intensity": 3, "raman_active": false, "kinetic_energy": "H 79%, B 20%", "motion": "bends B₁₀H₁₀ groups"}, {"frequency_cm-1": 778, "symmetry": "E2", "relative_intensity": null, "raman_active": true, "kinetic_energy": "H 61%, B 39%", "motion": "bends B₁₀H₁₀ groups"}, {"frequency_cm-1": 785, "symmetry": "E2", "relative_intensity": null, "raman_active": true, "kinetic_energy": "B 59%, H 41%", "motion": "stretches B–B"}, {"frequency_cm-1": 788, "symmetry": "A1", "relative_intensity": null, "raman_active": true, "kinetic_energy": "B 76%, H 24%", "motion": "stretches B–B"}, {"frequency_cm-1": 830, "symmetry": "A2 (∥ c)", "relative_intensity": 0, "raman_active": false, "kinetic_energy": "H 69%, B 31%", "motion": "bends B₁₀H₁₀ groups"}, {"frequency_cm-1": 833, "symmetry": "E2", "relative_intensity": null, "raman_active": true, "kinetic_energy": "H 71%, B 29%", "motion": "bends B₁₀H₁₀ groups"}, {"frequency_cm-1": 838, "symmetry": "E1 (⊥ c)", "relative_intensity": 0, "raman_active": true, "kinetic_energy": "H 61%, B 38%", "motion": "bends B₁₀H₁₀ groups"}, {"frequency_cm-1": 845, "symmetry": "B2", "relative_intensity": null, "raman_active": false, "kinetic_energy": "H 63%, B 37%", "motion": "bends B₁₀H₁₀ groups"}, {"frequency_cm-1": 847, "symmetry": "B1", "relative_intensity": null, "raman_active": false, "kinetic_energy": "H 73%, B 27%", "motion": "bends B₁₀H₁₀ groups"}, {"frequency_cm-1": 848, "symmetry": "E1 (⊥ c)", "relative_intensity": 1, "raman_active": true, "kinetic_energy": "H 73%, B 27%", "motion": "bends B₁₀H₁₀ groups"}, {"frequency_cm-1": 858, "symmetry": "E1 (⊥ c)", "relative_intensity": 0, "raman_active": true, "kinetic_energy": "H 54%, B 46%"}, {"frequency_cm-1": 862, "symmetry": "B2", "relative_intensity": null, "raman_active": false, "kinetic_energy": "H 55%, B 45%"}, {"frequency_cm-1": 864, "symmetry": "E2", "relative_intensity": null, "raman_active": true, "kinetic_energy": "H 66%, B 34%", "motion": "bends B₁₀H₁₀ groups"}, {"frequency_cm-1": 873, "symmetry": "A1", "relative_intensity": null, "raman_active": true, "kinetic_energy": "H 67%, B 33%", "motion": "bends B₁₀H₁₀ groups"}, {"frequency_cm-1": 878, "symmetry": "B1", "relative_intensity": null, "raman_active": false, "kinetic_energy": "H 70%, B 30%", "motion": "bends B₁₀H₁₀ groups"}, {"frequency_cm-1": 879, "symmetry": "E1 (⊥ c)", "relative_intensity": 0, "raman_active": true, "kinetic_energy": "H 70%, B 30%", "motion": "bends B₁₀H₁₀ groups"}, {"frequency_cm-1": 889, "symmetry": "E2", "relative_intensity": null, "raman_active": true, "kinetic_energy": "H 62%, B 38%", "motion": "bends B₁₀H₁₀ groups"}, {"frequency_cm-1": 890, "symmetry": "A1", "relative_intensity": null, "raman_active": true, "kinetic_energy": "H 62%, B 38%", "motion": "bends B₁₀H₁₀ groups"}, {"frequency_cm-1": 901, "symmetry": "A2 (∥ c)", "relative_intensity": 0, "raman_active": false, "kinetic_energy": "H 68%, B 32%", "motion": "bends B₁₀H₁₀ groups"}, {"frequency_cm-1": 903, "symmetry": "E2", "relative_intensity": null, "raman_active": true, "kinetic_energy": "H 54%, B 46%"}, {"frequency_cm-1": 909, "symmetry": "A2 (∥ c)", "relative_intensity": 0, "raman_active": false, "kinetic_energy": "H 54%, B 46%"}, {"frequency_cm-1": 910, "symmetry": "B1", "relative_intensity": null, "raman_active": false, "kinetic_energy": "B 80%, H 20%", "motion": "stretches B–B antisymmetrically"}, {"frequency_cm-1": 911, "symmetry": "E1 (⊥ c)", "relative_intensity": 0, "raman_active": true, "kinetic_energy": "B 77%, H 23%", "motion": "stretches B–B antisymmetrically"}, {"frequency_cm-1": 912, "symmetry": "E2", "relative_intensity": null, "raman_active": true, "kinetic_energy": "H 68%, B 32%", "motion": "bends B₁₀H₁₀ groups"}, {"frequency_cm-1": 916, "symmetry": "E1 (⊥ c)", "relative_intensity": 0, "raman_active": true, "kinetic_energy": "H 66%, B 34%", "motion": "bends B₁₀H₁₀ groups"}, {"frequency_cm-1": 919, "symmetry": "B2", "relative_intensity": null, "raman_active": false, "kinetic_energy": "H 69%, B 31%", "motion": "bends B₁₀H₁₀ groups"}, {"frequency_cm-1": 941, "symmetry": "E2", "relative_intensity": null, "raman_active": true, "kinetic_energy": "H 64%, B 36%", "motion": "bends B₁₀H₁₀ groups"}, {"frequency_cm-1": 942, "symmetry": "A2 (∥ c)", "relative_intensity": 0, "raman_active": false, "kinetic_energy": "B 60%, H 40%", "motion": "stretches B–B antisymmetrically"}, {"frequency_cm-1": 943, "symmetry": "E2", "relative_intensity": null, "raman_active": true, "kinetic_energy": "B 58%, H 42%", "motion": "stretches B–B antisymmetrically"}, {"frequency_cm-1": 945, "symmetry": "A1", "relative_intensity": null, "raman_active": true, "kinetic_energy": "H 68%, B 32%", "motion": "bends B₁₀H₁₀ groups"}, {"frequency_cm-1": 952, "symmetry": "B1", "relative_intensity": null, "raman_active": false, "kinetic_energy": "H 58%, B 42%", "motion": "bends B₁₀H₁₀ groups"}, {"frequency_cm-1": 953, "symmetry": "E1 (⊥ c)", "relative_intensity": 0, "raman_active": true, "kinetic_energy": "B 56%, H 44%"}, {"frequency_cm-1": 963, "symmetry": "E2", "relative_intensity": null, "raman_active": true, "kinetic_energy": "H 90%", "motion": "bends B₁₀H₁₀ groups"}, {"frequency_cm-1": 963, "symmetry": "B1", "relative_intensity": null, "raman_active": false, "kinetic_energy": "B 60%, H 40%", "motion": "stretches B–B"}, {"frequency_cm-1": 964, "symmetry": "A1", "relative_intensity": null, "raman_active": true, "kinetic_energy": "H 91%", "motion": "bends B₁₀H₁₀ groups"}, {"frequency_cm-1": 968, "symmetry": "A2 (∥ c)", "relative_intensity": 0, "raman_active": false, "kinetic_energy": "B 67%, H 33%", "motion": "stretches B–B"}, {"frequency_cm-1": 969, "symmetry": "E1 (⊥ c)", "relative_intensity": 0, "raman_active": true, "kinetic_energy": "H 57%, B 43%", "motion": "bends B₁₀H₁₀ groups"}, {"frequency_cm-1": 969, "symmetry": "E2", "relative_intensity": null, "raman_active": true, "kinetic_energy": "B 67%, H 33%", "motion": "stretches B–B"}, {"frequency_cm-1": 1013, "symmetry": "E1 (⊥ c)", "relative_intensity": 0, "raman_active": true, "kinetic_energy": "H 82%, B 18%", "motion": "bends B₁₀H₁₀ groups"}, {"frequency_cm-1": 1015, "symmetry": "B1", "relative_intensity": null, "raman_active": false, "kinetic_energy": "H 83%, B 17%", "motion": "bends B₁₀H₁₀ groups"}, {"frequency_cm-1": 1016, "symmetry": "B2", "relative_intensity": null, "raman_active": false, "kinetic_energy": "H 87%", "motion": "bends B₁₀H₁₀ groups"}, {"frequency_cm-1": 1019, "symmetry": "E1 (⊥ c)", "relative_intensity": 1, "raman_active": true, "kinetic_energy": "H 86%", "motion": "bends B₁₀H₁₀ groups"}, {"frequency_cm-1": 1024, "symmetry": "A2 (∥ c)", "relative_intensity": 6, "raman_active": false, "kinetic_energy": "H 77%, B 23%", "motion": "bends B₁₀H₁₀ groups"}, {"frequency_cm-1": 1027, "symmetry": "E2", "relative_intensity": null, "raman_active": true, "kinetic_energy": "H 79%, B 20%", "motion": "bends B₁₀H₁₀ groups"}, {"frequency_cm-1": 1052, "symmetry": "A2 (∥ c)", "relative_intensity": 4, "raman_active": false, "kinetic_energy": "H 61%, B 39%", "motion": "bends B₁₀H₁₀ groups"}, {"frequency_cm-1": 1055, "symmetry": "E2", "relative_intensity": null, "raman_active": true, "kinetic_energy": "H 60%, B 40%", "motion": "bends B₁₀H₁₀ groups"}, {"frequency_cm-1": 1073, "symmetry": "E2", "relative_intensity": null, "raman_active": true, "kinetic_energy": "B 59%, H 41%", "motion": "stretches B–B"}, {"frequency_cm-1": 1073, "symmetry": "A1", "relative_intensity": null, "raman_active": true, "kinetic_energy": "B 58%, H 42%", "motion": "stretches B–B"}, {"frequency_cm-1": 1088, "symmetry": "B1", "relative_intensity": null, "raman_active": false, "kinetic_energy": "H 63%, B 37%", "motion": "bends B₁₀H₁₀ groups"}, {"frequency_cm-1": 1090, "symmetry": "E1 (⊥ c)", "relative_intensity": 0, "raman_active": true, "kinetic_energy": "H 63%, B 36%", "motion": "bends B₁₀H₁₀ groups"}, {"frequency_cm-1": 1123, "symmetry": "E1 (⊥ c)", "relative_intensity": 3, "raman_active": true, "kinetic_energy": "B 53%, H 46%"}, {"frequency_cm-1": 1125, "symmetry": "B2", "relative_intensity": null, "raman_active": false, "kinetic_energy": "B 53%, H 47%"}, {"frequency_cm-1": 2554, "symmetry": "E1 (⊥ c)", "relative_intensity": 70, "raman_active": true, "kinetic_energy": "H 91%", "motion": "stretches B–H"}, {"frequency_cm-1": 2556, "symmetry": "A1", "relative_intensity": null, "raman_active": true, "kinetic_energy": "H 91%", "motion": "stretches B–H"}, {"frequency_cm-1": 2557, "symmetry": "E2", "relative_intensity": null, "raman_active": true, "kinetic_energy": "H 91%", "motion": "stretches B–H"}, {"frequency_cm-1": 2557, "symmetry": "A2 (∥ c)", "relative_intensity": 40, "raman_active": false, "kinetic_energy": "H 91%", "motion": "stretches B–H"}, {"frequency_cm-1": 2559, "symmetry": "B2", "relative_intensity": null, "raman_active": false, "kinetic_energy": "H 91%", "motion": "stretches B–H"}, {"frequency_cm-1": 2559, "symmetry": "E2", "relative_intensity": null, "raman_active": true, "kinetic_energy": "H 91%", "motion": "stretches B–H"}, {"frequency_cm-1": 2559, "symmetry": "B1", "relative_intensity": null, "raman_active": false, "kinetic_energy": "H 91%", "motion": "stretches B–H"}, {"frequency_cm-1": 2560, "symmetry": "E1 (⊥ c)", "relative_intensity": 42, "raman_active": true, "kinetic_energy": "H 91%", "motion": "stretches B–H"}, {"frequency_cm-1": 2577, "symmetry": "B1", "relative_intensity": null, "raman_active": false, "kinetic_energy": "H 91%", "motion": "stretches B–H"}, {"frequency_cm-1": 2578, "symmetry": "B2", "relative_intensity": null, "raman_active": false, "kinetic_energy": "H 91%", "motion": "stretches B–H"}, {"frequency_cm-1": 2579, "symmetry": "E1 (⊥ c)", "relative_intensity": 16, "raman_active": true, "kinetic_energy": "H 91%", "motion": "stretches B–H"}, {"frequency_cm-1": 2580, "symmetry": "A1", "relative_intensity": null, "raman_active": true, "kinetic_energy": "H 91%", "motion": "stretches B–H"}, {"frequency_cm-1": 2582, "symmetry": "A2 (∥ c)", "relative_intensity": 100, "raman_active": false, "kinetic_energy": "H 91%", "motion": "stretches B–H"}, {"frequency_cm-1": 2582, "symmetry": "E1 (⊥ c)", "relative_intensity": 0, "raman_active": true, "kinetic_energy": "H 91%", "motion": "stretches B–H"}, {"frequency_cm-1": 2585, "symmetry": "E2", "relative_intensity": null, "raman_active": true, "kinetic_energy": "H 91%", "motion": "stretches B–H"}, {"frequency_cm-1": 2587, "symmetry": "E1 (⊥ c)", "relative_intensity": 53, "raman_active": true, "kinetic_energy": "H 91%", "motion": "stretches B–H"}, {"frequency_cm-1": 2589, "symmetry": "B2", "relative_intensity": null, "raman_active": false, "kinetic_energy": "H 91%", "motion": "stretches B–H"}, {"frequency_cm-1": 2594, "symmetry": "E2", "relative_intensity": null, "raman_active": true, "kinetic_energy": "H 91%", "motion": "stretches B–H"}, {"frequency_cm-1": 2602, "symmetry": "E2", "relative_intensity": null, "raman_active": true, "kinetic_energy": "H 90%", "motion": "stretches B–H"}, {"frequency_cm-1": 2605, "symmetry": "A1", "relative_intensity": null, "raman_active": true, "kinetic_energy": "H 90%", "motion": "stretches B–H"}]}, "structure": {"cell": {"a": 7.033, "c": 14.694}, "sites": [["Li", "6f", 0.5, 0, 0.2446], ["B", "6i", 0.3486, 0.6972, 0], ["B", "12k", 0.1215, 0.4902, 0.2517], ["B", "12k", 0.1245, 0.3925, 0.3668], ["H", "6i", 0.2504, 0.5008, 0], ["H", "12k", 0.0886, 0.2711, 0.6033], ["H", "12k", 0.1931, 0.4626, 0.1823]], "relaxed_in": "r²SCAN", "starting_structure": "a measured one, of the deuterated compound, from the Crystallography Open Database"}, "ground_state": {"method": "r²SCAN", "program": "dft", "energy_above_hull_meV_per_atom": 63, "magnetic_order": "none"}, "notes_on_the_results": {"notes": ["The Born charges, as means over directions and each element's atoms, are 1.14 for Li, −0.02 for B and −0.20 for H. A line's dipole needn't follow from the mean Born charges, since their principal values run from 0.53 to 1.56 for Li and from −0.30 to 0.31 for B.", "The lowest vibration at Γ, at 39 cm⁻¹, is too near zero to tell whether the crystal would distort."]}, "run_times": {"this_property": ["r²SCAN DFPT Γ-point phonons, permittivity and Born charges with their ground state (66 atoms, 32 k-points): 18 min on 16 vCPUs (AMD EPYC)."]}}